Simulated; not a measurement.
{"step": "Al(CH3CH(CH2)CH3)2* → Al(CH3CH(CH2)CH3)* + CH3CH(CH2)CH3*", "abbreviations": {"CH3CH(CH2)CH3": "isobutyl, C4H9"}, "face": "Al₃Sc(111)", "about": "Part of a network of reactions for the thermal atomic layer deposition of Al3Sc on itself. The slab was cut from the crystal at rev-vdW-DF2's lattice (a = 4.094 Å), and is 7.3 Å thick, with its lowest 50% of atoms held and Al and Sc outermost. In rev-vdW-DF2 it had the lowest surface energy of 9 endings of 5 low-index faces that aren't polar, each in its smallest cell, at chemical potentials midway between those of the film's equilibria with its two neighbouring solids. In rev-vdW-DF2's tests of this slab with Cl, CO and an adatom, a finer k-mesh than the energies' moved an energy of adsorption by up to 0.03 eV (2.3%), a wider cell (where the site was the same) by 0.04 eV (2.8%), and more held layers by 0.11 eV (7.6%), where the percentages are of those energies' mean size.", "method": "Plane-wave PAW DFT in our DFT code. rev-vdW-DF2 made the structures and vibrations, from starts that learned potentials proposed, and r²SCAN+rVV10, optB88-vdW and RPBE are single points on those structures. optB88-vdW is close kin to rev-vdW-DF2, so their agreement shows little, and RPBE has no dispersion, so it binds large fragments too weakly. A star marks what is adsorbed. Each fragment is alone in its cell on a clean face, where a film that grows is crowded and rough. Energies are electronic, with no zero-point energy unless they say so. The slab is Al48Sc16, with its lowest 32 atoms held, in a cell of 1.16 nm² by 25 Å, with a dipole correction. Its k-mesh is 2×2 shifted for structures and 3×3 shifted for energies, which are extrapolated from a Gaussian smearing of 0.2 eV. Each energy had a search for lower electronic states. rev-vdW-DF2's also tested for a magnet, and the other methods have spin only where it found one. Wavenumbers are with the slab held still, so by the reduced mass the stretch of a bond to one of its atoms is too low, by up to about half where that atom is much the lighter. Reactants and products are each at their lowest found, and apart, from runs that aren't among those timed here. Atoms count as bonded within 1.22 times the sum of their covalent radii plus 0.1 Å, and hollows of different stacking aren't told apart.", "search": "The learned potential PET-MAD began 18 scans and 40 guesses with the bonds half made, and refined the lowest, which it also tried at 24 other places. Another learned potential climbed from 32 copies of the lowest tops. DFT tried 4 of the lowest paths, and a lower one may exist. Moves between sites and conformers are taken to be faster than the step. One calculator jumped between all these structures, which is the likely cause of any warning on its trajectory's energy.", "known_errors": ["Against 15 barriers of small molecules on Ru, Rh, Ir and NiAl, derived from measurements (three are those of functionals that match molecular beams, one of them RPBE), the mean absolute error was 0.41 eV (46% of the mean size) in rev-vdW-DF2, 0.50 (55%) in r²SCAN+rVV10, 0.35 (39%) in optB88-vdW and 0.16 (18%) in RPBE. On average rev-vdW-DF2 put the 7 from the gas 0.56 eV (77%) too low, the 5 splittings on the surface 0.29 eV (31%) too low and the 3 recombinations 0.28 eV (22%) too high. In rev-vdW-DF2, 29 differences between them of over 0.2 eV (0.87 on average) were 58% off, and 86% had the right sign. So rev-vdW-DF2 missed our pass mark (0.2 eV and 25%, with differences under 50% off and 85% right in sign). RPBE met it. Trends between faces are barely tested. No measured case had a halogen, a precursor or a large ligand, or was on Mo or a silicide.", "In all 26 whole reactions that were checked against tabulated enthalpies (of metal halides, carbonyls and RuO₄), all four methods put the way from the gaseous precursor to the film too far uphill, by a mean 1.6 to 1.9 eV a molecule (47% to 57% of the mean size). Their spread doesn't show this error, and how it's shared among the steps is unknown.", "A random 162 steps were searched again on PET-MAD alone, about three times as hard and from another seed. In rev-vdW-DF2 its top was over 0.1 eV lower (about 14% of a typical barrier) in 24, and that much higher in 11. Only 10 of the lower ones were converged saddles that lead to the products, and those were at most 0.5 eV lower.", "As a test of the program alone, VASP made r²SCAN+rVV10 single points on the same structures for 1099 steps of smaller fragments without spin. Its barriers differed from our DFT code's by a mean 0.004 eV (0.6% of their mean size), and by at most 0.03."], "outcome": "The top is a saddle that was converged on DFT's forces, with a negative curvature along its mode. DFT relaxations from its two sides gave the structures before and after it. Those could stop at 0.05 eV/Å, so either may be a shelf and no true minimum.", "top_above_the_reactants_eV": {"rev-vdW-DF2": 0.84, "r²SCAN+rVV10": 0.83, "optB88-vdW": 0.83, "RPBE": 0.84, "range": "0.01 eV, 1% of their mean size (0.01 eV without RPBE)"}, "reaction_energy_eV": {"rev-vdW-DF2": 0.1, "r²SCAN+rVV10": 0.0, "optB88-vdW": 0.16, "RPBE": 0.14, "range": "0.16 eV, of values near zero (0.16 eV without RPBE)", "signs": "too near zero to tell"}, "rates": {"about": "By transition-state theory, at kT/h over the highest in free energy of the top and the two sides, with no tunnelling, diffusion or count of equivalent paths. Where two fragments meet, a constant is per site, and is to be multiplied by both coverages. The adsorbate's atoms vibrate harmonically on a rigid slab, with imaginary modes and those under 50 cm⁻¹ raised to that, which understates the entropy of what is loosely bound.", "°C": [200, 300, 400], "forward": {"rev-vdW-DF2_zero_point_change_to_the_top_eV": -0.06, "rev-vdW-DF2_prefactor_over_the_top_at_300_°C_per_s": "7.1e+12", "log10_rate_constant_per_s": {"rev-vdW-DF2": [4.5, 6.0, 7.0], "r²SCAN+rVV10": [4.6, 6.0, 7.1], "optB88-vdW": [4.6, 6.1, 7.1], "RPBE": [4.5, 6.0, 7.1], "range": [0.1, 0.1, 0.1], "range_without_RPBE": [0.1, 0.1, 0.1]}}, "backward": {"rev-vdW-DF2_zero_point_change_to_the_top_eV": -0.05, "rev-vdW-DF2_prefactor_over_the_top_at_300_°C_per_s": "6.4e+12", "log10_rate_constant_per_s": {"rev-vdW-DF2": [5.4, 6.8, 7.7], "r²SCAN+rVV10": [4.4, 5.9, 7.0], "optB88-vdW": [6.2, 7.4, 8.2], "RPBE": [5.9, 7.2, 8.0], "range": [1.8, 1.5, 1.2], "range_without_RPBE": [1.8, 1.5, 1.2]}}}, "in_rev-vdW-DF2": {"apart": {"Al(CH3CH(CH2)CH3)2*": "Al to 2 Al and 1 Sc; C to 1 Sc; H to 1 Sc", "Al(CH3CH(CH2)CH3)*": "Al to 3 Al", "CH3CH(CH2)CH3*": "C to 1 Al and 1 Sc; C to 1 Sc; H to 1 Sc"}, "along_the_path": {"before": {"eV_against_the_top_on_the_structures_mesh": -0.83, "parting_Al1–C15_Å": 2.04, "bonded": "Al to 2 Al and 1 Sc; C to 1 Sc; H to 1 Sc"}, "top": {"eV_against_the_top_on_the_structures_mesh": 0.0, "parting_Al1–C15_Å": 3.18, "bonded": "Al to 3 Al and 1 Sc; C to 1 Sc; H to 1 Sc"}, "after": {"eV_against_the_top_on_the_structures_mesh": -0.69, "parting_Al1–C15_Å": 3.94, "bonded": "Al to 3 Al; C to 1 Al and 1 Sc; H to 1 Sc"}}, "at_the_top": {"bonds_to_the_slab_Å": {"Al1–Al(s)": [2.56, 2.58, 2.72], "Al1–Sc(s)": [3.37], "C15–Sc(s)": [2.25], "H16–Sc(s)": [2.22]}, "own_bonds_Å": {"Al1–C2": 2.0, "C2–C5": 1.54, "C5–C7": 1.53, "C5–C11": 1.53, "C15–C18": 1.53, "C18–C20": 1.53, "C18–C24": 1.54}, "bader_charge_e": "not given, as its basins were doubtful", "work_function_eV": {"clean": 4.43, "with_it": 4.13}, "d_band_centre_of_the_bonded_atoms_when_clean_eV": 1.95, "largest_move_of_a_slab_atom_Å": 0.41, "wavenumbers_cm-1": "74i 34 51 52 58 68 73 101 106 115 132 195 210 223 238 243 274 274 335 345 370 384 465 477 508 578 644 780 798 891 906 918 931 932 938 957 985 991 1002 1110 1137 1139 1167 1169 1175 1278 1278 1291 1306 1316 1336 1338 1358 1359 1386 1407 1422 1426 1432 1440 1443 1448 1448 2608 2800 2829 2874 2912 2913 2914 2919 2925 2961 2964 2976 2977 2980 2988 2990 3000 3008", "structure_Å": "Al1 0.00 0.00 1.68; C2 -0.63 0.06 3.57; H3 -1.20 1.00 3.65; H4 0.26 0.18 4.23; C5 -1.49 -1.12 4.07; H6 -1.81 -0.88 5.10; C7 -2.77 -1.31 3.25; H8 -3.45 -2.03 3.72; H9 -3.31 -0.36 3.09; H10 -2.49 -1.75 2.26; C11 -0.69 -2.42 4.12; H12 -0.36 -2.72 3.11; H13 -1.30 -3.25 4.53; H14 0.20 -2.32 4.76; C15 2.83 -1.24 2.43; H16 3.18 -2.30 2.19; H17 1.96 -1.40 3.10; C18 3.93 -0.51 3.21; H19 4.77 -0.29 2.52; C20 3.41 0.83 3.74; H21 3.05 1.47 2.92; H22 4.20 1.38 4.27; H23 2.58 0.67 4.44; C24 4.49 -1.37 4.35; H25 4.91 -2.31 3.97; H26 3.70 -1.62 5.07; H27 5.29 -0.84 4.90; Sc(s) 2.65 -1.46 0.20; Al(s) -0.21 -1.73 -0.20; Al(s) -1.75 1.07 -0.11; Al(s) 1.42 1.14 -0.15"}}, "run_times": ["a search for a fragment's poses with the learned potential PET-MAD (91 atoms): 635 s on 16 vCPUs (AMD EPYC).", "a search for a step's saddles with the learned potential PET-MAD (91 atoms): 702 s on 16 vCPUs (AMD EPYC).", "rev-vdW-DF2 search for a saddle and its ends in our DFT code, with the learned potential PET-MAD choosing the steps, 2 runs (91 atoms): 423 to 632 s each on 16 vCPUs (AMD EPYC, Intel Xeon).", "rev-vdW-DF2 relaxation of a slab in our DFT code (64 atoms): 17 s on 16 vCPUs (AMD EPYC).", "rev-vdW-DF2 single point on a slab in our DFT code, with a search for lower electronic states, 3 runs (64 to 91 atoms): 14 to 149 s each on 16 vCPUs (AMD EPYC).", "r²SCAN+rVV10 single point on a slab in our DFT code, with a search for lower electronic states, 2 runs (64 to 91 atoms): 59 to 72 s each on 16 vCPUs (AMD EPYC).", "optB88-vdW single point on a slab in our DFT code, with a search for lower electronic states, 2 runs (64 to 91 atoms): 23 to 29 s each on 16 vCPUs (AMD EPYC).", "RPBE single point on a slab in our DFT code, with a search for lower electronic states, 2 runs (64 to 91 atoms): 12 to 39 s each on 16 vCPUs (AMD EPYC, Intel Xeon).", "searches for saddles and their ends with a learned potential, and not DFT (91 atoms): 28 s on one shared H100.", "rev-vdW-DF2 force constants of an adsorbate by finite differences in our DFT code, 5 runs (91 atoms): 273 to 987 s each on 16 vCPUs (AMD EPYC, Intel Xeon)."]}